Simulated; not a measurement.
{"formula": "HoNiSn", "space_group": "Pnma", "property": "electric field gradients and quadrupole couplings", "method": {"name": "r²SCAN", "program": "our DFT code", "known_error": "In our tests on 74 crystals, 83 quadrupole couplings of various elements lay typically 10% from the measured ones, and within 25% four times in five, though small ones can be far off."}, "notes": ["The gradients are for atoms at rest. Vzz is the tensor's principal value of largest size. A coupling is the size of eQVzz/h, for the isotope's tabulated quadrupole moment Q (Stone, IAEA, INDC(NDS)-0833, 2021).", "Spin–orbit coupling is left out, which can move the gradients at and beside Sn. In our tests it moved some heavy elements' by next to nothing, and Bi's in Bi₂Se₃ by over half.", "The gradient at Ni is less sure than the known error says. In our repeats of gradients over 0.3 × 10²¹ V/m² that passed our other checks, our DFT code's and VASP's sizes differed by over a quarter at 17 of 48 sites of Ni and 12 of 44 of Ir, against 4% of all others.", "In our tests on five metals of lanthanides with 4f in the core, each relaxed in both codes, our DFT code's and VASP's gradients at atoms other than the lanthanide and Pt differed by up to a quarter, and small ones and their asymmetries by more.", "Any hyperfine field from the 4f moments of Ho is left out.", "The remaining notes are on the crystal's structure and ground state.", "Ho is calculated as trivalent, with its 4f electrons held in the core, so their moment and levels are left out. Its PAW file is pslibrary's, regenerated with an added f projector that was set by agreement with VASP.", "The ground state's values with spin–orbit coupling are our DFT code's without it, plus the changes that VASP finds in r²SCAN, since our DFT code can't add it with our PAW files that hold 4f electrons in the core."], "caution": "Some of these results are doubtful; see the notes after them.", "structure": {"cell": {"a": 7.07, "b": 4.437, "c": 7.599}, "sites": [["Ho", "4c", 0.0138, 0.25, 0.203], ["Ni", "4c", 0.2999, 0.25, 0.9158], ["Sn", "4c", 0.1904, 0.25, 0.5872]], "relaxed_in": "r²SCAN", "starting_structure": "a calculated one from the Materials Project"}, "values": {"sites": {"Ho": {"Vzz_1e21_V_per_m2": null}, "Ni": {"Vzz_1e21_V_per_m2": 2.11, "asymmetry": 0.93, "Vzz_axis": "towards a neighbouring Sn", "isotope": "61Ni", "quadrupole_coupling_size_MHz": 8.27, "highest_NQR_line_MHz": 4.7}, "Sn": {"Vzz_1e21_V_per_m2": 10.3, "asymmetry": 0.08}}}, "ground_state": {"method": "r²SCAN", "program": "our DFT code", "energy_above_hull_meV_per_atom": 0, "magnetic_order_without_4f_moments": "none"}, "notes_on_the_results": {"notes": ["In 10²¹ V/m², Vzz comes out as −3.91 (asymmetry 0.70) at Ho. That isn't given as a value, since the 4f electrons are frozen as a round shell, which leaves out their own gradient.", "By Löwdin's projections, Ni's d orbitals hold 8.91 electrons, and dxy + dx²−y² − (dxz + dyz)/2 − dz² is −0.01, with z along the axis of Vzz. These counts move charge from anions to cations, so they compare only between sites with like neighbours, and to about 0.03 electron. A positive imbalance makes Vzz more positive, but uneven p orbitals, which aren't counted, often outweigh it.", "At Sn, a coarser mesh of k-points may change the gradient by up to a quarter, or by 0.04 × 10²¹ V/m² where it is small.", "Where the asymmetry is near 1, Vzz's sign and axis say little."]}, "run_times": {"this_property": ["Our DFT code, r²SCAN single point with electric field gradients, 2 runs (12 atoms): 14 s (400 k-points) and 28 s (792 k-points) on 16 vCPUs (AMD EPYC).", "Our DFT code, r²SCAN single point (12 atoms, 400 k-points): 17 s on 16 vCPUs (AMD EPYC).", "Together these used 16 vCPU-minutes."]}}